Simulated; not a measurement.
{"formula": "SrAl12O19", "space_group": "P6_3/mmc", "property": "spin–orbit splittings at the band edges", "method": {"name": "r²SCAN with spin–orbit coupling", "program": "dft", "known_error": "In our tests on 11 semiconductors with no atom heavier than tellurium, r²SCAN's split-off energies were typically 5% under the measured ones (in Carrier and Wei, arXiv:cond-mat/0403409), while its gaps are usually too narrow, and its spin splittings have had only one test against measurement (Sakano et al., arXiv:1205.3005)."}, "notes": ["The bands, and so the gap, were made self-consistent with spin–orbit coupling, with no atom moved.", "The crystal has an inversion, which with time reversal keeps every level twofold, so no band's spins are split.", "The remaining notes are on the crystal's structure and ground state.", "The gap in r²SCAN is typically 20 to 30% too narrow, by our tests."], "structure": {"cell": {"a": 5.572, "c": 21.921}, "sites": [["Sr", "2c", "1/3", "2/3", 0.25], ["Al", "2a", 0, 0, 0], ["Al", "2b", 0, 0, 0.25], ["Al", "4f", "1/3", "2/3", 0.5284], ["Al", "4f", "1/3", "2/3", 0.6906], ["Al", "12k", 0.1682, 0.3364, 0.1088], ["O", "4e", 0, 0, 0.1496], ["O", "4f", "1/3", "2/3", 0.0543], ["O", "6h", 0.8184, 0.6368, 0.25], ["O", "12k", 0.1548, 0.3096, 0.552], ["O", "12k", 0.4976, 0.9952, 0.1482]], "relaxed_in": "r²SCAN", "starting_structure": "a calculated one from the Materials Project"}, "values": {"r²SCAN_gap_without_the_coupling_eV": 5.56, "r²SCAN_gap_with_the_coupling_eV": 5.56, "valence_top_at": "Γ", "conduction_bottom_at": "Γ", "valence_spin_splitting_meV": 0, "valence_spin_splitting_coefficient_α_eV_Å": 0, "conduction_spin_splitting_meV": 0, "conduction_spin_splitting_coefficient_α_eV_Å": 0}, "measured": ["Measured: band gap 7.6 eV (magnetoplumbite, approximate)."], "ground_state": {"method": "r²SCAN", "program": "dft", "energy_above_hull_meV_per_atom": 0, "magnetic_order": "none"}, "notes_on_the_results": {"notes": ["Without the coupling, neither edge is a threefold level that lies clear of the other bands, so no split-off energy is given."]}, "run_times": {"this_property": ["r²SCAN+SOC single point with band energies (64 atoms, 32 k-points, with a search for the band edges): 15 min on 16 vCPUs (Intel Xeon)."]}}